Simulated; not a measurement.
{"formula": "Li2SrPbO4", "space_group": "I-42m", "property": "band gap", "method": {"name": "HSE06, without phonons or spin–orbit coupling, but for the values that name the coupling", "program": "dft", "known_error": "In our tests on 150 semiconductors to which it gave 1 to 4 eV, HSE06 missed the measured gap by 0.3 eV on average, and was up to about 1 eV too narrow in ionic ones."}, "notes": ["The change that spin–orbit coupling makes to the gap is from HSE06 made self-consistent with it."], "values": {"band_gap_eV": 3.09, "gap_type": "direct", "valence_top_at": "Γ", "conduction_bottom_at": "Γ", "least_direct_gap_eV": 3.09, "band_gap_with_spin_orbit_eV": 3.08, "least_direct_gap_with_spin_orbit_eV": 3.08}, "structure": {"cell": {"a": 5.496, "c": 6.965}, "sites": [["Li", "4d", 0, 0.5, 0.25], ["Sr", "2a", 0, 0, 0], ["Pb", "2b", 0, 0, 0.5], ["O", "8i", 0.218, 0.218, 0.3274]], "relaxed_in": "r²SCAN", "starting_structure": "a calculated one, made by putting other elements into a structure from the Materials Project or the Crystallography Open Database and relaxing it with the learned potential PET-OMat"}, "ground_state": {"method": "r²SCAN", "program": "dft", "energy_above_hull_meV_per_atom": 27, "band_gap_eV": 2.09, "band_gap_with_spin_orbit_eV": 2.1, "magnetic_order": "none"}, "run_times": {"this_property": ["HSE06 single point with band energies (8 atoms, 5×5×5 k-mesh, bands at 4 k-points): 14 s on 16 vCPUs (Intel Xeon 6975P-C).", "HSE06 single point (8 atoms, 45 k-points): 7 s on 16 vCPUs (AMD EPYC 7R32).", "HSE06+SOC single point (8 atoms, 45 k-points): 31 s on 16 vCPUs (Intel Xeon).", "Together these used 14 vCPU-minutes."]}}